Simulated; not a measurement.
{"formula": "Ba2Pu3O8", "space_group": "C2/m", "property": "band gap", "method": {"name": "HSE06, without phonons or spin–orbit coupling", "program": "dft", "known_error": "We have no test on such magnets, and in our tests on four magnetic dioxides of actinides HSE06 missed the measured gap by 0.3 eV on average."}, "notes": ["Spin–orbit coupling, which is left out, splits a partly filled f shell, and may change this gap markedly.", "The remaining notes are on the crystal's structure and ground state.", "A partly filled 5f shell has several states in r²SCAN, and a calculation can end in one that is up to 0.1 eV per atom above the lowest, with another gap and another ranking of the magnetic orders.", "r²SCAN puts the filled 5f levels of plutonium too high and the empty ones too low, so the real gap may be much wider than r²SCAN's, as it was by 1.5 to 2 eV in our tests of three dioxides.", "r²SCAN can choose the wrong magnetic order, or give one to a crystal that really has none."], "caution": "The crystal's structure or ground state is in some doubt; see the notes after the results.", "values": {"band_gap_eV": 2.62, "gap_type": "direct", "valence_top_at": "Γ", "conduction_bottom_at": "Γ", "least_direct_gap_eV": 2.62, "band_gap_with_spin_orbit_eV": null}, "structure": {"cell": {"a": 12.484, "b": 7.114, "c": 5.95, "beta": 111.73}, "sites": [["Ba", "4i", 0.2872, 0, 0.8454], ["Pu", "2a", 0, 0, 0], ["Pu", "4h", 0, 0.258, 0.5], ["O", "4i", 0.0918, 0, 0.4106], ["O", "4i", 0.4007, 0, 0.5457], ["O", "8j", 0.1031, 0.2114, 0.8912]], "relaxed_in": "r²SCAN", "starting_structure": "a calculated one from the Alexandria database"}, "ground_state": {"method": "r²SCAN", "program": "dft", "energy_above_hull_meV_per_atom": 92, "band_gap_eV": 0.72, "band_gap_with_spin_orbit_eV": 0.63, "magnetic_order": "ferromagnetic", "kind_of_order_is_decided_in_this_method": false}, "notes_on_the_results": {"notes": ["Both edges belong to the majority spin.", "HSE06 with spin–orbit coupling isn't set up here for magnets. The change that the coupling makes in r²SCAN would leave a gap of 2.53 eV, but what it does to this partly filled shell there needn't hold in HSE06.", "The remaining notes are on the crystal's structure and ground state.", "The ground state's moments on plutonium are the spins alone, without the orbital moments that spin–orbit coupling brings. The real moments on plutonium, and their order, may be quite different, or they may vanish.", "The magnetic order is undecided, since the lowest states are too close to rank with confidence."]}, "run_times": {"this_property": ["HSE06 single point with band energies, 2 runs (13 atoms, 30 k-points, bands at 7 k-points, spin-polarised): 6.0 to 7.1 min each on 16 vCPUs (Intel Xeon).", "PBEsol+U single point, 2 runs (13 atoms, 12 k-points, spin-polarised): 18 to 27 s each on 4 vCPUs (Intel Xeon).", "PBEsol+U search for the lowest filling of the orbitals (13 atoms, 12 k-points, spin-polarised, light settings): 1.7 min on 4 vCPUs (Intel Xeon).", "Together these used 3.7 vCPU-hours."]}}